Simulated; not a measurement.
{"formula": "BaMg3Ag2", "space_group": "P6/mmm", "property": "plasma frequency and Fermi velocity", "method": {"name": "r²SCAN", "program": "The DFT code and BoltzTraP2 26.3.1", "known_error": "In our tests on 28 metals, its plasma frequencies missed the measured ones by 13% in the median and were mostly too high, most of all in the magnets Fe and FeSn, at 1.7 and 2.6 times the measured."}, "notes": ["BoltzTraP2 interpolated the bands from 1769 irreducible k-points. The sums over the Fermi surface are at 300 K, without spin–orbit coupling. The plasma frequency is Drude's, unscreened. All electrons are taken to have one mean free path λ, which isn't calculated. Correlations that make electrons heavier are left out."], "structure": {"cell": {"a": 10.699, "c": 4.637}, "sites": [["Ba", "1a", 0, 0, 0], ["Ba", "2d", "1/3", "2/3", 0.5], ["Mg", "3f", 0.5, 0, 0], ["Mg", "6k", 0.3009, 0, 0.5], ["Ag", "6l", 0.1863, 0.3726, 0]], "relaxed_in": "r²SCAN", "starting_structure": "a calculated one from the Alexandria database"}, "values": {"plasma_frequency_eV": 3.97, "rms_fermi_velocity_1e5_m_per_s": 5.42, "resistivity_times_mean_free_path_1e-16_ohm_m2": 18.8, "lowest_plasma_frequency_eV": 3.06, "highest_plasma_frequency_eV": 5.34, "resistivity_times_mean_free_path_along_best_axis_1e-16_ohm_m2": 11.7, "resistivity_times_mean_free_path_along_worst_axis_1e-16_ohm_m2": 27.1}, "ground_state": {"method": "r²SCAN", "program": "dft", "energy_above_hull_meV_per_atom": 6, "magnetic_order": "none"}, "notes_on_the_results": {"notes": ["The plasma frequency is 3.06 eV in the ab plane and 5.34 along c, with a root mean square of 3.97. On their own k-mesh, these sums have 0.52 states per eV and atom at the Fermi level.", "The resistivity times λ is 27.1 × 10⁻¹⁶ Ω m² in the ab plane and 11.7 along c, with a harmonic mean of 18.8."]}, "run_times": {"this_property": ["r²SCAN single point with band energies, 13 runs (18 atoms, 144 k-points): from 11 s (bands at 56 k-points) to 67 s (bands at 589 k-points) on 16 vCPUs, summing to 10 min.", "BoltzTraP2, band interpolation and Boltzmann transport, 6 runs (18 atoms): from 4 s (9 bands, 30 irreducible k-points) to 24 s (10 bands, 1,769 irreducible k-points) on 4 vCPUs (AMD EPYC), summing to 48 s.", "Together these used 2.7 vCPU-hours."]}}